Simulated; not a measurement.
{"formula": "CaLaAl", "space_group": "P6_3/mmc", "property": "optical response and colour of a metal", "method": {"name": "r²SCAN", "program": "dft", "known_error": "In our tests on 21 metals, its reflectance near 633 nm missed the measured one by 4 percentage points in the median, but by 19 to 28 in copper, TiN and AuAl₂, and in an earlier test by 38 in VN."}, "notes": ["The spectrum is that of independent particles, without local fields or spin–orbit coupling. The free electrons' damping isn't calculated, but taken as 0.1 eV. The transitions between bands are smeared by 0.1 eV, and their lifetimes, which would smooth peaks and dips, are left out.", "A reflectance is a flat surface's at normal incidence, and the colour is that of its mirror reflection in daylight. They and ε are means over polarisations. The film is free-standing and has that mean ε, and the sunlight is AM1.5G. The sphere is far smaller than the wavelength, and a value for a range is a mean over photon energy.", "r²SCAN misplaces the f levels of La, so the transitions from or to them are unreliable."], "caution": "Some of these results are doubtful; see the notes after them.", "values": {"unscreened_plasma_energy_of_free_electrons_eV": null, "polarisation_of_plasmon_and_onset": "none, as they are those of the mean ε", "lowest_plasmon_eV": null, "interband_onset_eV": null, "reflectance_percent": {"450 nm": 55, "550 nm": 57, "633 nm": 56, "650 nm": 56}, "permittivity_at_633_nm": {"ε1": -2.1, "ε2": 21}, "interband_ε2": {"0.5 eV": 30, "0.75 eV": 25, "1 eV": 30, "1.25 eV": 43, "1.5 eV": 26, "2 eV": 21, "3 eV": 8.2, "5 eV": 6.0}, "plasmonic_quality_−ε1/ε2_at_633_nm": 0.1, "colour_CIELAB": {"L*": 80, "a*": -1, "b*": 3, "C*": 3}, "sunlight_absorbed_by_an_opaque_piece_percent": 44, "daylight_through_a_10_nm_film_percent": 25, "width_of_hyperbolic_range_eV": 0.0, "absorption_of_a_small_sphere_in_water_um2_per_um3": {"400 to 700 nm": 21, "700 to 1350 nm": 4.4}, "mean_interband_ε2_from_800_to_2500_nm": 31}, "structure": {"cell": {"a": 5.475, "c": 6.985}, "sites": [["Ca", "2a", 0, 0, 0], ["La", "2c", "1/3", "2/3", 0.25], ["Al", "2d", "1/3", "2/3", 0.75]], "relaxed_in": "r²SCAN", "starting_structure": "a calculated one from the Open Quantum Materials Database"}, "ground_state": {"method": "r²SCAN", "program": "dft", "energy_above_hull_meV_per_atom": 0, "magnetic_order": "none"}, "notes_on_the_results": {"notes": ["In this method it is a semimetal, whose few free carriers depend on how the Fermi level is smeared. Their plasma energy comes out about 1.1 eV (0.8 across c and 1.5 along c), which is too rough to count as a value, and the plasmon gets none either.", "Up to 8 eV, the mean ε₂ of the transitions between bands has local peaks of 43 at 1.2 eV and 6.5 at 6.3 eV. It is already over 1 at 0.3 eV, the lowest energy that is looked at, so no onset is given.", "At 633 nm, by axis, ε is −4.2 + 21i across c and 2.1 + 20i along c. Depending on the polarisation, it reflects 59% across c and 52% along c, a contrast of 6 points by the unrounded values.", "Between 0.5 and 5 eV, a small sphere of it in water absorbs with its most prominent peak at 3.63 eV, where its cross-section for each volume is 63 μm² per μm³ and ε is −3.0 + 5.0i for the polarisation that absorbs most. By 5 eV that cross-section has risen further, to 86. The sphere's plasmon needs ε₁ near −3.5 and a small ε₂.", "From 1.31 eV to 2.01 eV, ε₁ is negative for one polarisation and positive for another, and that is the widest of several such stretches. But to count as hyperbolic it has to be larger in size than ε₂ in both, and no such range is 0.05 eV wide. Within that stretch it comes nearest at 1.88 eV, where ε is −4.1 + 23i across c and 3.0 + 19i along c.", "The remaining notes are on the crystal's structure and ground state.", "The ground state's bands, in r²SCAN, touch or overlap only slightly, and that functional can close a real gap."]}, "run_times": {"this_property": ["r²SCAN single point with independent-particle optics (6 atoms, 448 k-points, 84 empty bands, k·p interpolation between the k-points): 13 min on 4 vCPUs (AMD EPYC)."]}}